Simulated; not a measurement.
{"formula": "LaPt2SnSb", "space_group": "P4/nmm", "property": "relaxed structure and formation energy", "method": {"name": "r²SCAN", "program": "our DFT code", "known_error": "On compounds other than oxides and halides in our tests, it missed measured formation enthalpies by 0.06 eV per atom and volumes by 1.6% on average. Its competing phases and elements may have used any of our builds. Put on one zero, their energies agreed within 0.13 meV per atom in nine of ten, but about one magnetic run in fifty ended in another state."}, "notes": ["A learned potential took the relaxation's first steps, and DFT finished it. No distortion of lower symmetry was looked for, except any that an order of spins or orbitals brings, so the crystal may be unstable against one.", "The values with spin–orbit coupling rest on a further run, with no atom moved. All the others leave it out. In our tests on six compounds, our DFT code and VASP differed by 0.01 eV per atom on average in the coupling's effect on the formation energy.", "The hull is built from a list of measured and predicted phases of these elements, in the same method. Most of those were relaxed by a learned potential and then loosely by DFT, which in a few left the potential's cell as it was.", "In our tests the cohesive energies of 22 transition metals missed by 0.4 eV per atom on average, and a compound carries its elements' errors in proportion.", "The states at the Fermi level are averaged over about 0.1 eV.", "A label such as Pt1 counts that element's sites, in the structure's order.", "Our list of phases has no other structure of this formula, so none was compared.", "r²SCAN puts grey tin, the reference for Sn, about 0.1 eV per atom too far below white tin, the metal (against the real difference in Mehl et al., arXiv:2010.07168). So a metal's formation energy can be about 0.1 eV too high for each Sn atom, as our fit to measured intermetallics also finds, with a wide scatter. That changes its energy above the hull only where elemental Sn is a competing phase."], "structure": {"origin_choice": 2, "cell": {"a": 4.599, "c": 10.734}, "sites": [["La", "2c", 0.25, 0.25, 0.2373], ["Pt", "2a", 0.75, 0.25, 0], ["Pt", "2c", 0.25, 0.25, 0.6286], ["Sn", "2b", 0.75, 0.25, 0.5], ["Sb", "2c", 0.25, 0.25, 0.8709]], "relaxed_in": "r²SCAN", "before_relaxation": {"source": "a calculated one from the Open Quantum Materials Database", "space_group": "P4/nmm", "origin_choice": 2, "cell": {"a": 4.593, "c": 10.861}, "sites": [["La", "2c", 0.25, 0.25, 0.2374], ["Pt", "2a", 0.75, 0.25, 0], ["Pt", "2c", 0.25, 0.25, 0.6303], ["Sn", "2b", 0.75, 0.25, 0.5], ["Sb", "2c", 0.25, 0.25, 0.8697]]}}, "values": {"formation_energy_eV_per_atom": -1.013, "energy_above_hull_meV_per_atom": 33, "cohesive_energy_eV_per_atom": 5.23, "band_gap_eV": 0.0, "states_at_fermi_level_per_eV_per_atom": 0.37, "unenhanced_sommerfeld_coefficient_mJ_per_K2_per_mol_of_atoms": 0.87, "density_g_per_cm3": 11.26, "volume_Å3_per_atom": 22.7, "magnetic_order": "none", "formation_energy_with_spin_orbit_eV_per_atom": -0.985, "band_gap_with_spin_orbit_eV": 0.0, "states_at_fermi_level_with_spin_orbit_per_eV_per_atom": 0.38, "dimensions_of_bonding": 3, "is_polar": false, "nearest_neighbours_Å": {"Pt–Sb": 2.6, "Pt–Sn": 2.68, "La–Pt": 3.43}, "neighbours": {"La": "8 Pt (4 at 3.43 and 4 at 3.56 Å), 4 Sb at 3.45 Å and 4 Sn at 3.64 Å [1 more Sb at 3.93 Å]", "Pt1": "4 Sb at 2.68 Å, 4 Pt at 3.25 Å and 4 La at 3.43 Å", "Pt2": "1 Sb at 2.60 Å, 4 Sn at 2.68 Å and 4 La at 3.56 Å", "Sn": "4 Pt at 2.68 Å, 4 Sn at 3.25 Å and 4 La at 3.64 Å [distorted cuboctahedron]", "Sb": "5 Pt (1 at 2.60 and 4 at 2.68 Å) and 4 La at 3.45 Å [1 more La at 3.93 Å]"}, "lowest_mixture_of_other_formulas": [{"formula": "LaPtSb", "space_group": "P6_3mc", "share_of_atoms": 0.6, "formation_energy_eV_per_atom": -1.339, "structure_is_by_analogy": true}, {"formula": "PtSn", "space_group": "P6_3/mmc", "share_of_atoms": 0.4, "formation_energy_eV_per_atom": -0.607, "structure_is_from": "the Materials Project"}], "energy_above_that_mixture_meV_per_atom": 33}, "notes_on_the_results": {"notes": ["The formation energy is relative to double hcp La, fcc Pt, grey Sn and rhombohedral Sb.", "No lower state came from starting with parallel or opposed spins."]}, "run_times": {"relaxation_and_ground_state": ["The learned potential PET-MAD, first guess at the structure, which DFT may not use (10 atoms): 11 s on 4 vCPUs (AMD EPYC).", "Our DFT code, r²SCAN single point, 8 runs: from 12 s (10 atoms, 144 k-points, light settings) to 28 s (20 atoms, 72 k-points, spin-polarised, light settings) on 4 vCPUs (AMD EPYC), summing to 2.3 min.", "Our DFT code, r²SCAN single point, 2 runs (20 atoms, 72 k-points, spin-polarised, light settings): 14 to 25 s each on 16 vCPUs (AMD EPYC).", "Our DFT code, r²SCAN relaxation (10 atoms, 192 k-points, 4 steps): 10 s on 16 vCPUs (Intel Xeon).", "Our DFT code, r²SCAN single point with band energies (10 atoms, 196 k-points, bands at 121 k-points): 9 s on 16 vCPUs (AMD EPYC).", "Our DFT code, r²SCAN single point with density of states (10 atoms, 147 k-points, 1,176-point k-mesh for the density of states): 10 s on 16 vCPUs (AMD EPYC).", "Our DFT code, r²SCAN+SOC single point with density of states (10 atoms, 147 k-points, 1,176-point k-mesh for the density of states): 37 s on 16 vCPUs (AMD EPYC).", "Together these used 38 vCPU-minutes."]}}